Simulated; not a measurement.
{"formula": "BaAgPdF6", "space_group": "P1", "property": "orbital make-up of the electronic states", "method": {"name": "r²SCAN, with Löwdin's projections of the states", "program": "our DFT code", "known_error": "In our tests on 61 crystals, our DFT code and VASP agreed within 0.05 eV on a centre and 1 point on a share nine times in ten, but another choice of orbitals often changes a share by 10 to 60% of itself, and typically moves a centre by 0.1 eV, or by 0.3 for an early metal's d and 0.7 for a metal's p."}, "notes": ["Our DFT code projects the states on free atoms' orbitals, made orthogonal by Löwdin's method, and our own script averages over energy, so counts and shares are approximate.", "A shell's centre is the mean energy of the middle 80% of its filled states, over all its element's atoms, and its marks are the means around their 10% and 90% points. Its count includes its share of the bonds, so a formally empty shell has one too.", "What a shell has below the lowest energy that is counted, as in the 2s bands of N, O and F, is left out, so its count can be short.", "Energies are from the valence-band top, and states are counted down to −12 eV, or −17 for Ba 5p. A shell may have gaps between its marks, so its centre is a mean and needn't be a level. Weight in a distant band can pull a mark far out, and the centre too.", "The shares of the highest filled and the lowest empty state are means over any states that are degenerate with them. Those within 0.3 eV can differ, since a flatter band nearby can outweigh that state.", "The rest of the states lies in shells that aren't named, such as most elements' outer s, or in no orbital, as between the atoms. Most metals' empty p shells aren't projected on, so their neighbours' counts and shares take in part of that weight.", "The empty d shell of Ba is projected on for the shares, and not for the counts.", "The d shell of Ba is wide enough to take in part of the neighbours' states, so its weight in the filled states can be too high.", "These states are calculated without spin–orbit coupling, which would split Ba 5p.", "The remaining notes are on the crystal's structure and ground state.", "r²SCAN can choose the wrong magnetic order, or give one to a crystal that really has none."], "caution": "The crystal's structure or ground state is in some doubt; see the notes after the results.", "structure": {"cell": {"a": 4.39, "b": 5.641, "c": 5.853, "alpha": 62.23, "beta": 89.82, "gamma": 90.1}, "sites": [["Ag", "1a", 0, 0, 0], ["Ba", "1a", 0.4363, 0.3428, 0.3136], ["Pd", "1a", 0.7182, 0.6737, 0.6563], ["F", "1a", 0.4748, 0.8888, 0.2895], ["F", "1a", 0.4758, 0.7973, 0.8618], ["F", "1a", 0.4789, 0.3432, 0.7719], ["F", "1a", 0.9472, 0.0093, 0.5568], ["F", "1a", 0.9498, 0.5609, 0.4343], ["F", "1a", 0.9467, 0.4179, 0.0245]], "relaxed_in": "r²SCAN", "starting_structure": "a calculated one from the Alexandria database"}, "values": {"filled_shells": {"Ag 4d": {"electrons_per_atom": 9.9, "centre_eV": -1.02, "lower_mark_eV": -2.4, "upper_mark_eV": -0.7}, "Ba 5p": {"electrons_per_atom": 5.9, "centre_eV": -10.45, "lower_mark_eV": -10.6, "upper_mark_eV": -8.8}, "Pd 4d": {"electrons_per_atom": 8.0, "centre_eV": -3.05, "lower_mark_eV": -6.0, "upper_mark_eV": -0.8}, "F 2p": {"electrons_per_atom": 5.7, "centre_eV": -3.71, "lower_mark_eV": -5.6, "upper_mark_eV": -1.8}}, "shares_within_0.3_eV_of_the_valence_band_top_percent": {"F 2p": 43, "Pd 4d": 41, "Ag 4d": 12, "the rest": 4}, "shares_within_0.3_eV_of_the_conduction_band_bottom_percent": {"Pd 4d": 53, "F 2p": 39, "Ag 4d": 1, "Ba 5d": 1, "the rest": 6}, "shares_of_the_highest_filled_state_percent": {"F 2p": 43, "Pd 4d": 39, "Ag 4d": 14, "the rest": 3}, "shares_of_the_lowest_empty_state_percent": {"Pd 4d": 55, "F 2p": 36, "Ag 4d": 1, "Ba 5d": 1, "the rest": 7}}, "ground_state": {"method": "r²SCAN", "program": "our DFT code", "energy_above_hull_meV_per_atom": 20, "magnetic_order": "antiferromagnetic"}, "notes_on_the_results": {"notes": ["The highest energy at which Ba 5p holds most of the states is −10.23 eV, and the next band begins 3.65 eV above that.", "The remaining notes are on the crystal's structure and ground state.", "Without a U, the gap in r²SCAN of a compound with moments on an open d shell can be several times too narrow."]}, "run_times": {"this_property": ["Our DFT code, r²SCAN single point with density of states, 2 runs (18 atoms, 90 k-points, 780-point k-mesh for the density of states, spin-polarised): 4.0 min each on 16 vCPUs (AMD EPYC).", "Of these, the runs added for the analysis of the shells (methods run: r²SCAN) used 63 vCPU-minutes.", "Of these, the runs added for the analysis of the band edges (methods run: r²SCAN) used 65 vCPU-minutes.", "A calculation may also rest on runs that weren't added for it."]}}